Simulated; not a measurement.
{"material": "amorphous SiO₂/largely crystalline HfO₂ with an oxide layer of 75% Gd and 25% B", "family": "dipole layers between amorphous silica and largely crystalline hafnia", "design": {"dopant": "B", "codopant": "Gd", "share": 75}, "added_cations_1e14_per_cm2": {"B": 1.81, "Gd": 5.44}, "method": "Learned potentials made this structure. NEP89 quenched the two films, and PET-MAD relaxed them, and then, with every mass set to 25 u, melted the middle of the stack at 5000 K, held it at 3200 K for 4.5 ps, cooled it to 1400 K in 9 ps and then to 100 K, and relaxed it. r²SCAN in VASP at 420 eV (PAW, Γ point, dipole correction) then relaxed it for up to 12 steps, towards 0.12 eV/Å. Atoms tagged 0 stayed where the potentials put them, and those tagged 2 moved as one body. A threshold shift is the vacuum step of a blank, which is the same stack with a layer of HfO₂, less this stack's. The learned potential is poor for open 4f shells, so it melted Y in place of Gd, and only the DFT relaxation tells the two apart. There Gd is trivalent, with its 4f electrons held in the core, so their levels are left out of the gap. Our DFT code has no PAW file of Eu, Gd or Yb with 4f in the core, so VASP calculated these cells. The undoped ones are our DFT code's.", "check_against_measurements": "This method missed its check: for six elements, differences between mean shifts were 0.32 V off, where 0.25 was allowed and predicting no change gives 0.44. That supports a large change's direction, and not its size. The other quantities are unchecked. No measured shift was compared for B. Measured with Gd alone, in other stacks: about −0.35 V from a cap of unknown dose, though +0.11 V without the gate's silicon overlayer (Caraveo-Frescas et al., Applied Physics Letters, 2012).", "limits": "There is no silicon channel, gate metal or fixed charge, and the layer was put at the interface by hand. The potentials have no explicit long-range electrostatics. PET-MAD's energies favour large dipoles more than r²SCAN's do, so it probably exaggerates differences between layers. The slab's free faces can set its gap. The melt's height is fixed by an assumed volume for each oxide, which the added thickness mostly repeats.", "note": "This is one small glass. Its step scatters from glass to glass by 0.6 to 1.2 V, depending on the layer, so only the mean of many is a prediction. A state's shares are of its weight inside VASP's PAW spheres, and another division would give other shares.", "zero_of_the_shifts": "The blank only adds HfO₂ to HfO₂, which should shift nothing, yet its vacuum step lies 0.26 ± 0.05 V from that of the stack with no layer, for an unknown cause. So the zero of these shifts is unsure by about that much, and those from the blank were mostly more negative than the measured ones.", "threshold_shift_of_all_cells_V": {"mean": -0.361, "standard_error": 0.087, "cells": 128, "mean_from_the_stack_with_no_layer": -0.096}, "r2SCAN": {"vacuum_step_hafnia_less_silica_eV": -2.209, "slab_gap_eV": 3.467, "highest_filled_state_shares": {"Si": 0.02, "O": 0.98, "Hf": 0.0, "Gd": 0.0, "B": 0.0}, "lowest_empty_state_shares": {"Si": 0.0, "O": 0.15, "Hf": 0.85, "Gd": 0.0, "B": 0.0}, "threshold_shift_V": 0.943, "largest_force_left_eV_per_angstrom": 0.15, "dopants": {"B": {"effective_coordination_number": 2.99, "oxygen_bond_angstrom": 1.377, "share_of_its_oxygens_on_Si": 0.0, "share_of_its_oxygens_on_Hf": 0.4}, "Gd": {"effective_coordination_number": 4.79, "oxygen_bond_angstrom": 2.274, "share_of_its_oxygens_on_Si": 0.54, "share_of_its_oxygens_on_Hf": 0.42}}, "Si_O_Si_bridges": 41, "oxygens_on_one_Si": 13, "O_O_bonds": 0}, "structure_from_the_learned_potentials": {"cell_angstrom": [10.5, 10.5, 29.0], "elements": "Si O Si O O O O O O Si O O Si O O O Si O O O Si O O O Si O O O O O Si O Si Si Si Si Si Si O O O O O Si Si O O O Si O O Si O Si Si O O Si O Si O O O O Si O O O O O Si O O O O Hf O O O O Hf O O Hf O Hf Hf O O O O O Hf O Hf O Hf O Hf Hf Hf O Hf O Hf O Hf O Hf O O Hf O O Hf O Hf O O O O O O Hf Hf Hf Hf O O O O Hf O O O O O O O O O Hf O O O Gd Gd Gd O B O B Gd O O O O O O Gd O Gd O O", "tags": "11010110011110111000000011111010111100011100100100101001100110111001000112222112122212121111211211121212221122211211221112111221122222221111221211111111111111111111", "positions_angstrom": [[8.644, 5.931, 12.944], [6.744, 2.371, 13.17], [9.562, 9.841, 6.421], [2.48, 4.21, 15.391], [8.583, 8.67, 5.813], [1.0, 4.295, 11.515], [0.221, 1.654, 11.908], [3.155, 3.699, 7.976], [9.185, 4.072, 5.716], [5.684, 7.139, 15.694], [1.421, 9.256, 10.036], [10.351, 9.455, 12.13], [7.49, 7.869, 9.653], [2.905, 9.26, 7.709], [4.145, 9.872, 9.859], [6.137, 3.804, 9.925], [2.721, 9.448, 9.288], [1.441, 1.63, 7.412], [7.373, 2.01, 5.896], [2.531, 6.176, 7.426], [7.741, 3.559, 6.347], [5.068, 5.57, 7.706], [2.299, 7.861, 5.486], [6.284, 1.317, 8.167], [9.996, 0.424, 12.721], [1.171, 2.676, 9.619], [9.029, 8.211, 10.04], [7.041, 6.342, 9.97], [5.834, 0.638, 11.489], [8.574, 0.166, 7.438], [5.271, 9.708, 11.031], [7.752, 3.458, 8.003], [4.478, 9.055, 13.908], [6.941, 2.582, 9.121], [6.652, 5.068, 10.844], [7.184, 1.436, 11.907], [7.122, 0.737, 6.911], [2.515, 6.272, 5.809], [0.587, 4.054, 7.432], [4.612, 8.98, 12.283], [5.506, 5.239, 11.978], [3.463, 5.499, 9.827], [2.121, 0.061, 5.508], [1.067, 1.28, 5.843], [0.867, 5.682, 12.351], [4.037, 5.784, 5.332], [10.129, 0.573, 5.509], [0.484, 6.931, 11.398], [3.575, 5.255, 8.26], [0.416, 9.106, 6.933], [7.957, 4.866, 11.877], [7.108, 8.424, 6.512], [10.128, 5.443, 13.368], [5.492, 5.781, 6.146], [1.964, 9.177, 6.383], [6.483, 8.865, 10.399], [5.78, 8.203, 14.479], [1.657, 3.068, 8.148], [7.347, 8.009, 8.072], [1.282, 2.662, 11.228], [8.678, 7.445, 12.429], [6.373, 9.893, 6.353], [4.317, 7.608, 16.542], [2.8, 2.512, 11.679], [9.851, 8.106, 11.438], [0.985, 2.749, 5.134], [1.237, 5.369, 5.26], [7.716, 1.985, 10.427], [6.233, 7.219, 5.88], [6.572, 4.59, 5.82], [0.334, 4.105, 5.831], [7.866, 5.736, 14.334], [9.271, 6.541, 18.08], [2.273, 8.18, 22.046], [0.51, 3.246, 23.861], [4.022, 7.066, 22.332], [5.768, 5.66, 21.847], [0.476, 1.531, 20.194], [3.819, 9.529, 19.596], [7.526, 0.44, 23.798], [5.828, 0.118, 19.58], [4.018, 3.25, 23.859], [0.517, 0.437, 23.803], [4.016, 1.815, 22.334], [2.262, 5.851, 13.129], [0.522, 7.063, 22.339], [9.232, 5.332, 19.777], [7.514, 3.249, 23.857], [9.218, 3.899, 18.125], [7.689, 6.802, 20.203], [0.468, 6.771, 20.151], [5.852, 1.335, 17.92], [9.264, 4.399, 23.434], [7.321, 3.332, 16.201], [5.663, 5.18, 19.857], [2.26, 0.403, 21.849], [9.247, 0.091, 19.621], [2.274, 6.867, 18.22], [7.353, 2.841, 18.237], [2.264, 4.398, 23.434], [2.23, 0.23, 19.802], [5.766, 2.931, 22.039], [0.375, 7.926, 18.282], [4.015, 5.69, 23.8], [0.512, 1.813, 22.332], [4.028, 8.498, 23.861], [7.477, 7.923, 18.49], [9.143, 9.099, 18.118], [5.767, 4.4, 23.428], [7.522, 8.499, 23.858], [5.773, 8.183, 22.037], [4.171, 7.84, 18.518], [3.885, 4.207, 20.034], [9.265, 5.659, 21.853], [2.192, 5.424, 19.744], [5.053, 5.746, 15.148], [9.275, 9.651, 23.43], [9.276, 8.181, 22.045], [0.527, 5.26, 16.054], [0.668, 9.49, 19.572], [7.518, 9.504, 19.968], [0.527, 8.496, 23.866], [4.365, 3.246, 14.251], [3.886, 2.779, 18.46], [0.48, 2.803, 18.48], [7.517, 1.815, 22.328], [5.775, 9.648, 23.429], [7.477, 4.219, 19.869], [3.924, 6.738, 20.251], [5.77, 0.406, 21.847], [7.513, 5.692, 23.806], [7.522, 7.066, 22.333], [4.019, 0.44, 23.802], [2.263, 2.927, 22.049], [9.271, 0.406, 21.842], [2.258, 5.655, 21.851], [1.065, 8.762, 16.64], [5.837, 9.115, 18.192], [7.123, 7.088, 16.509], [5.757, 6.601, 18.542], [0.516, 5.688, 23.811], [2.274, 9.648, 23.434], [7.575, 1.511, 19.948], [9.264, 2.933, 22.04], [8.389, 0.535, 12.478], [6.224, 4.402, 13.88], [2.571, 6.703, 15.333], [0.535, 0.384, 16.236], [9.614, 1.23, 17.947], [1.192, 4.066, 15.955], [0.463, 4.239, 19.978], [3.557, 3.34, 15.33], [8.766, 5.228, 16.277], [10.365, 0.487, 14.288], [3.063, 8.408, 14.284], [3.896, 2.532, 16.382], [5.598, 3.848, 18.263], [4.691, 0.038, 14.514], [2.226, 3.95, 18.232], [3.467, 4.538, 11.709], [4.046, 1.516, 20.099], [5.693, 1.607, 15.32], [0.688, 2.844, 16.316], [2.104, 1.3, 18.121]]}, "structure_after_r2SCAN": {"cell_angstrom": [10.5, 10.5, 29.0], "elements": "Si O Si O O O O O O Si O O Si O O O Si O O O Si O O O Si O O O O O Si O Si Si Si Si Si Si O O O O O Si Si O O O Si O O Si O Si Si O O Si O Si O O O O Si O O O O O Si O O O O Hf O O O O Hf O O Hf O Hf Hf O O O O O Hf O Hf O Hf O Hf Hf Hf O Hf O Hf O Hf O Hf O O Hf O O Hf O Hf O O O O O O Hf Hf Hf Hf O O O O Hf O O O O O O O O O Hf O O O Gd Gd Gd O B O B Gd O O O O O O Gd O Gd O O", "tags": "11010110011110111000000011111010111100011100100100101001100110111001000112222112122212121111211211121212221122211211221112111221122222221111221211111111111111111111", "positions_angstrom": [[8.676, 5.882, 12.9], [6.797, 2.213, 13.165], [9.562, 9.841, 6.421], [2.416, 4.035, 15.303], [8.583, 8.67, 5.813], [1.02, 4.14, 11.606], [0.277, 1.503, 11.867], [3.155, 3.699, 7.976], [9.185, 4.072, 5.716], [5.639, 7.033, 15.653], [1.477, 9.044, 10.055], [10.442, 9.32, 12.13], [7.564, 7.8, 9.632], [2.905, 9.26, 7.709], [4.195, 9.729, 9.834], [6.13, 3.761, 9.93], [2.761, 9.307, 9.294], [1.441, 1.63, 7.412], [7.373, 2.01, 5.896], [2.531, 6.176, 7.426], [7.741, 3.559, 6.347], [5.068, 5.57, 7.706], [2.299, 7.861, 5.486], [6.284, 1.317, 8.167], [10.02, 0.288, 12.66], [1.164, 2.678, 9.614], [9.113, 8.162, 9.971], [7.165, 6.252, 9.918], [5.876, 0.53, 11.429], [8.574, 0.166, 7.438], [5.317, 9.588, 11.006], [7.752, 3.458, 8.003], [4.438, 8.949, 13.853], [6.95, 2.562, 9.11], [6.708, 5.023, 10.818], [7.222, 1.326, 11.855], [7.122, 0.737, 6.911], [2.515, 6.272, 5.809], [0.587, 4.054, 7.432], [4.614, 8.876, 12.243], [5.566, 5.23, 11.954], [3.468, 5.5, 9.83], [2.121, 0.061, 5.508], [1.067, 1.28, 5.843], [0.896, 5.57, 12.346], [4.037, 5.784, 5.332], [10.129, 0.573, 5.509], [0.522, 6.772, 11.33], [3.575, 5.255, 8.26], [0.416, 9.106, 6.933], [8.004, 4.778, 11.859], [7.108, 8.424, 6.512], [10.152, 5.403, 13.38], [5.492, 5.781, 6.146], [1.964, 9.177, 6.383], [6.549, 8.725, 10.451], [5.735, 8.096, 14.441], [1.657, 3.068, 8.148], [7.347, 8.009, 8.072], [1.319, 2.542, 11.209], [8.742, 7.37, 12.333], [6.373, 9.893, 6.353], [4.274, 7.508, 16.501], [2.85, 2.383, 11.606], [9.955, 8.007, 11.352], [0.985, 2.749, 5.134], [1.237, 5.369, 5.26], [7.736, 1.959, 10.408], [6.233, 7.219, 5.88], [6.572, 4.59, 5.82], [0.334, 4.105, 5.831], [7.857, 5.724, 14.275], [9.208, 6.434, 18.033], [2.189, 8.026, 21.958], [0.426, 3.093, 23.773], [3.938, 6.912, 22.244], [5.684, 5.506, 21.759], [0.398, 1.41, 20.124], [3.709, 9.405, 19.49], [7.442, 0.286, 23.71], [5.758, -0.001, 19.502], [3.934, 3.097, 23.771], [0.433, 0.284, 23.716], [3.932, 1.662, 22.246], [2.295, 5.772, 13.108], [0.438, 6.91, 22.251], [9.159, 5.213, 19.711], [7.43, 3.096, 23.769], [9.161, 3.79, 18.106], [7.624, 6.678, 20.137], [0.392, 6.648, 20.087], [5.882, 1.177, 17.841], [9.181, 4.245, 23.346], [7.316, 3.256, 16.18], [5.577, 5.032, 19.775], [2.177, 0.249, 21.761], [9.159, -0.03, 19.56], [2.204, 6.756, 18.171], [7.312, 2.721, 18.195], [2.18, 4.244, 23.346], [2.152, 0.11, 19.728], [5.682, 2.777, 21.951], [0.301, 7.808, 18.238], [3.931, 5.536, 23.712], [0.428, 1.659, 22.244], [3.945, 8.345, 23.773], [7.406, 7.803, 18.436], [9.074, 8.989, 18.066], [5.683, 4.246, 23.34], [7.438, 8.345, 23.771], [5.689, 8.029, 21.949], [4.101, 7.708, 18.463], [3.79, 4.073, 19.95], [9.181, 5.505, 21.765], [2.118, 5.303, 19.667], [5.029, 5.623, 15.126], [9.191, 9.498, 23.342], [9.192, 8.027, 21.958], [0.527, 5.152, 16.042], [0.594, 9.383, 19.492], [7.442, 9.392, 19.894], [0.443, 8.342, 23.778], [4.354, 3.135, 14.192], [3.782, 2.663, 18.387], [0.401, 2.697, 18.433], [7.434, 1.661, 22.24], [5.691, 9.494, 23.341], [7.403, 4.108, 19.794], [3.849, 6.592, 20.181], [5.686, 0.253, 21.759], [7.429, 5.538, 23.718], [7.438, 6.912, 22.245], [3.935, 0.286, 23.714], [2.179, 2.773, 21.961], [9.187, 0.252, 21.754], [2.175, 5.501, 21.763], [0.992, 8.615, 16.596], [5.756, 8.972, 18.171], [7.066, 7.004, 16.481], [5.689, 6.469, 18.491], [0.432, 5.534, 23.723], [2.19, 9.495, 23.346], [7.49, 1.391, 19.925], [9.18, 2.78, 21.953], [8.426, 0.378, 12.346], [6.262, 4.289, 13.837], [2.503, 6.618, 15.304], [0.422, 0.247, 16.215], [9.478, 1.152, 17.918], [1.152, 3.938, 15.916], [0.4, 4.124, 19.915], [3.515, 3.203, 15.255], [8.776, 5.118, 16.204], [10.287, 0.384, 14.25], [3.015, 8.324, 14.222], [3.862, 2.416, 16.33], [5.524, 3.675, 18.225], [4.657, -0.072, 14.458], [2.146, 3.844, 18.156], [3.52, 4.439, 11.676], [3.97, 1.383, 20.012], [5.692, 1.475, 15.28], [0.594, 2.738, 16.291], [2.025, 1.203, 18.069]]}, "run_times": ["melt and quench of 2 cells with the learned potential PET-MAD, 64 runs (164 atoms): 2,567 to 9,556 s each on 4 vCPUs (AMD EPYC, Intel Xeon).", "r²SCAN relaxation in VASP, 128 runs (164 atoms): 756 to 5,720 s each on 16 vCPUs (AMD EPYC, Intel Xeon).", "HSE06 single point in VASP, 4 runs (164 atoms): 1,456 to 2,248 s each on 16 vCPUs (AMD EPYC, Intel Xeon)."]}